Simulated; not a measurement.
{"formula": "HfPd2Au2", "space_group": "C2/m", "property": "Mössbauer parameters", "of": {"nucleus": "197Au"}, "method": {"name": "r²SCAN", "program": "dft", "known_error": "Those of linear gold(I) were 11 to 38% too small, and those of square-planar gold(III) up to 1.9 mm/s off, most of all where the measured one is near zero."}, "notes": ["Spin–orbit coupling is left out, which can move the gradients at and beside Hf and Au. In our tests it moved some heavy elements' by next to nothing, and Bi's in Bi₂Se₃ by over half.", "Where the asymmetry is near 1, the signs and Vzz's axis say little.", "The line was fitted to shifts from −1.47 to +2.45 mm/s, so one outside that range may be further off."], "values": {"sites": {"Au1": {"isomer_shift_mm_per_s": null, "quadrupole_splitting_mm_per_s": 0.79, "Vzz_1e21_V_per_m2": 6.67, "asymmetry": 0.87, "Vzz_axis": "at 85° to its shortest bond (to Pd)"}, "Au2": {"isomer_shift_mm_per_s": null, "quadrupole_splitting_mm_per_s": 0.88, "Vzz_1e21_V_per_m2": 7.43, "asymmetry": 0.88, "Vzz_axis": "at 47° to its shortest bond (to Pd)"}}}, "structure": {"cell": {"a": 9.217, "b": 3.95, "c": 9.196, "beta": 90.39}, "sites": [["Hf", "4i", 0.2455, 0, 0.244], ["Pd", "4i", 0.3483, 0, 0.9475], ["Pd", "4i", 0.4491, 0, 0.6532], ["Au", "4i", 0.0517, 0, 0.8513], ["Au", "4i", 0.1495, 0, 0.5488]], "relaxed_in": "r²SCAN", "starting_structure": "a calculated one from the Alexandria database"}, "ground_state": {"method": "r²SCAN", "program": "dft", "energy_above_hull_meV_per_atom": 5, "magnetic_order": "none"}, "notes_on_the_results": {"notes": ["The parameters are for atoms at rest. Velocities are for the γ ray of 77.3 keV. The splitting has the sign of eQVzz, for the ground level's tabulated quadrupole moment Q of +547 mb (Stone, IAEA, INDC(NDS)-0833, 2021). A site's number counts its element's sites in the structure's order.", "At Au1 the isomer shift comes out as +2.90 mm/s.", "At Au2 the isomer shift comes out as +2.53 mm/s.", "By Löwdin's projections in the DFT code, Au1's d orbitals hold 9.61 electrons, and dxy + dx²−y² − (dxz + dyz)/2 − dz² is +0.03, with z along the axis of Vzz; Au2's d orbitals hold 9.64 electrons, and dxy + dx²−y² − (dxz + dyz)/2 − dz² is +0.04, with z along the axis of Vzz. These counts move charge from anions to cations, so they compare only between sites with like neighbours, and to about 0.03 electron. A positive imbalance makes Vzz more positive, but uneven p orbitals, which aren't counted, often outweigh it.", "The isomer shift is against a source in Pt, from the density at the nucleus by a straight line that is fitted to the measured shifts of 12 sites. It misses those by nearly a fifth of their range, so the shift isn't given as a value."]}, "run_times": {"this_property": ["r²SCAN single point with electric field gradients (10 atoms, 2,430 k-points): 2.3 min on 16 vCPUs (Intel Xeon).", "r²SCAN single point with electric field gradients on a coarser k-mesh as a check (10 atoms, 1,176 k-points): 2.0 min on 16 vCPUs (Intel Xeon).", "r²SCAN single point (10 atoms, 648 k-points): 28 s on 16 vCPUs (AMD EPYC).", "Together these used 76 vCPU-minutes."]}}